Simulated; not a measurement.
{"formula": "Rb4Pa3US12", "space_group": "Im-3m", "property": "effective masses", "method": {"name": "r²SCAN+rVV10 without spin–orbit coupling or phonons, as the bare bands' conductivity masses, averaged over each edge's carriers at 300 K", "program": "The DFT code and BoltzTraP2 26.3.1"}, "notes": ["The distance to the next band is the least at one k-point, among the states within 0.1 eV of the edge.", "The masses are averaged over magnetic domains.", "Spin–orbit coupling splits a degenerate valence top, and in our tests on nine cubic crystals made the holes' density-of-states mass 1.8 times lighter.", "The moments are held in their order, which a real crystal may have lost at 300 K. Another order, even of nearly the same energy, can halve or double a heavy mass.", "The calculated cell is nearly 8 copies of a smaller one. That folds the bands, so the next band can be the same one, brought from another wavevector.", "In reality an actinide's 5f bands are much changed by spin–orbit coupling and by correlation, which are left out, so the figures for any edge that is made of them are only a rough guide.", "The remaining notes are on the crystal's structure and ground state.", "Few compounds of Pa have been made, so a missing competing phase is likelier than usual.", "A partly filled 5f shell has several states in r²SCAN, and a calculation can end in one that is up to 0.1 eV per atom above the lowest, with another gap and another ranking of the magnetic orders.", "The ground state's moments on uranium are the spins alone, without the orbital moments that spin–orbit coupling brings. The real moments on uranium, and their order, may be quite different, or they may vanish.", "r²SCAN puts the filled 5f levels of uranium too high and the empty ones too low, so the real gap may be much wider than r²SCAN's.", "With spin–orbit coupling a gap in r²SCAN+rVV10 is usually too narrow, so it needn't be nearer the real one than the gap without.", "r²SCAN+rVV10 can choose the wrong magnetic order, or give one to a crystal that really has none."], "caution": "Some of these results are doubtful; see the notes after them.", "values": {"electron_mass_mₑ": 7.3, "electron_density_of_states_mass_mₑ": 7.4, "effective_density_of_conduction_states_at_300_K_per_cm3": 5.1e+20, "distance_to_the_next_conduction_band_of_its_spin_eV": 0.0, "hole_mass_mₑ": 0.65, "hole_density_of_states_mass_mₑ": 3.2, "effective_density_of_valence_states_at_300_K_per_cm3": 1.5e+20, "distance_to_the_next_valence_band_of_its_spin_eV": 0.0}, "structure": {"cell": {"a": 10.45}, "sites": [["Rb", "8c", 0.25, 0.25, 0.25], ["Pa", "6b", 0, 0.5, 0.5], ["U", "2a", 0, 0, 0], ["S", "12d", 0.25, 0, 0.5], ["S", "12e", 0.249, 0, 0]], "relaxed_in": "r²SCAN+rVV10", "starting_structure": "a calculated one from the Alexandria database"}, "ground_state": {"method": "r²SCAN+rVV10", "program": "dft", "energy_above_hull_meV_per_atom": 1, "magnetic_order": "antiferromagnetic"}, "notes_on_the_results": {"notes": ["Three bands of one spin meet at the valence top, to within 5 meV.", "A check of the slopes at some points suggests that the interpolation makes the holes about 8% too heavy.", "The remaining notes are on the crystal's structure and ground state.", "The spins lie 9.0 Å or more apart and hardly couple, so they would be paramagnetic at all but the lowest temperatures.", "The ground state's band edges weren't searched for again with spin–orbit coupling, so its gap with that may be too wide."], "on_the_method": {"known_error": "We have no test on magnets or on bands as narrow as its electrons', whose masses depend strongly on the functional, and whose real carriers often hop as small polarons."}}, "run_times": {"this_property": ["r²SCAN+rVV10 single point with band energies, 10 runs (40 atoms, 32 k-points, spin-polarised): from 96 s (bands at 15 k-points) to 5.5 min (bands at 160 k-points) on 16 vCPUs, summing to 36 min.", "BoltzTraP2, band interpolation and Boltzmann transport (40 atoms, 46 bands, 594 irreducible k-points): 11 s on 4 vCPUs (AMD EPYC).", "Together these used 9.7 vCPU-hours."]}}